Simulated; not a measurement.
{"formula": "CaB6O10", "space_group": "P2_1/c", "property": "Bader charges", "method": {"name": "r²SCAN, with Bader's analysis of the density", "program": "our DFT code", "known_error": "In our tests on over 100 crystals, our DFT code's and VASP's mean charges of an element differed by 0.01 e in the median, and by about 0.3 e at most, in perchlorates, where our DFT code's match a calculation with all the electrons."}, "notes": ["A Bader charge is not an oxidation state: in a salt it's usually smaller, and in an alloy it also counts how the atoms share the space.", "Our own script averages the atoms' charges, and gives any maximum of the density on a bond between two like atoms of a non-metal or metalloid to those atoms.", "The remaining notes are on the crystal's structure and ground state.", "The gap in r²SCAN is typically 20 to 30% too narrow, by our tests."], "values": {"mean_charges_e": {"Ca": 1.68, "B": 2.44, "O": -1.63}, "mean_basin_volumes_Å3": {"Ca": 12.5, "B": 1.4, "O": 15.3}}, "structure": {"cell": {"a": 9.81, "b": 8.715, "c": 9.094, "beta": 116.8}, "sites": [["Ca", "4e", 0.2208, 0.1155, 0.4611], ["B", "4e", 0.0824, 0.0254, 0.7641], ["B", "4e", 0.0815, 0.735, 0.3776], ["B", "4e", 0.2167, 0.53, 0.5624], ["B", "4e", 0.3251, 0.5542, 0.2532], ["B", "4e", 0.4433, 0.1199, 0.2808], ["B", "4e", 0.4981, 0.2277, 0.0596], ["O", "4e", 0.0237, 0.6331, 0.2495], ["O", "4e", 0.0509, 0.6124, 0.8504], ["O", "4e", 0.1547, 0.0768, 0.9362], ["O", "4e", 0.169, 0.6822, 0.5344], ["O", "4e", 0.1961, 0.033, 0.6982], ["O", "4e", 0.3189, 0.0064, 0.219], ["O", "4e", 0.3741, 0.6382, 0.3966], ["O", "4e", 0.4048, 0.549, 0.1632], ["O", "4e", 0.4216, 0.2308, 0.1531], ["O", "4e", 0.4302, 0.1902, 0.4192]], "relaxed_in": "r²SCAN", "starting_structure": "a calculated one from the Materials Project"}, "ground_state": {"method": "r²SCAN", "program": "our DFT code", "energy_above_hull_meV_per_atom": 0, "magnetic_order": "none"}, "run_times": {"this_property": ["Our DFT code, r²SCAN single point with Bader charges (68 atoms, 60 k-points): 38 s on 16 vCPUs (AMD EPYC)."]}}